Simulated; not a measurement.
{"formula": "Mg2CoF6", "space_group": "R3", "property": "refractive index and optical absorption", "method": {"name": "r²SCAN+U by independent particles, moved to HSE06's gap, without excitons, local fields, phonons or spin–orbit coupling", "program": "dft", "known_error": "We have no test on magnets, and in our tests on 54 other crystals with direct gaps over 1.2 eV, it missed the refractive index measured below the gap by 3% on average."}, "notes": ["In a magnet one shift for all transitions is crude, and those within an ion's own shell, which colour many such crystals, are missing.", "The onsets share the error of HSE06's gap. In our tests on 44 magnetic insulators of 3d metals, HSE06 missed the measured gap, mostly an edge of absorption, by 0.7 eV on average, and was usually too wide.", "Coordinates of k are in the reciprocal axes of the conventional cell.", "The remaining notes are on the crystal's structure and ground state.", "In our tests on five chlorides and bromides, the gap in r²SCAN with a U was up to 1.5 eV too narrow. We have tested no fluoride, whose gap may be several eV too narrow.", "r²SCAN+U can choose the wrong magnetic order, or give one to a crystal that really has none."], "caution": "The crystal's structure or ground state is in some doubt; see the notes after the results.", "values": {"refractive_index_at_long_wavelengths": 1.41, "electronic_permittivity": 1.99, "refractive_index_at_589_nm": 1.42, "refractive_index_at_589_nm_by_polarisation": {"across c": 1.42, "along c": 1.41}, "birefringence_at_long_wavelengths": 0.011, "birefringence_at_589_nm": 0.012, "abbe_number": 95, "onset_of_direct_absorption_at_1_per_μm_eV": 6.38, "onset_above_band_gap_eV": 1.11, "onset_of_direct_absorption_at_10_per_μm_eV": 8.81, "direct_absorption_at_589_nm_per_μm": 0, "efficiency_of_an_ideal_solar_cell_0.5_μm_thick_by_direct_absorption_percent": 0.0}, "structure": {"cell": {"a": 5.173, "c": 13.943}, "sites": [["Mg", "3a", 0, 0, 0], ["Mg", "3a", 0, 0, 0.198], ["Co", "3a", 0, 0, 0.5049], ["F", "9b", 0.0115, 0.3399, 0.5916], ["F", "9b", 0.0308, 0.6286, 0.7666]], "relaxed_in": "r²SCAN+U (U = 2.3 eV on Co)", "starting_structure": "a calculated one from the Alexandria database"}, "ground_state": {"method": "r²SCAN+U", "program": "dft", "energy_above_hull_meV_per_atom": 85, "magnetic_order": "ferromagnetic", "kind_of_order_is_decided_in_this_method": false}, "notes_on_the_results": {"notes": ["Every transition is moved up by 1.16 eV, which makes the least direct gap 5.29 eV, as in HSE06. That is also its band gap, to within 0.02 eV.", "The transition across r²SCAN+U's least direct gap, at the zone-boundary point k = (0, 0.5, 1), is forbidden or nearly so: its Kane energy 2|p|²/m is under 0.01 eV. No transition at that point up to 3.0 eV higher has a mean Kane energy of 1 eV.", "Direct absorption that is under 1 per μm, but can still matter in a thick piece, begins at the least direct gap of 5.29 eV.", "Up to 12 eV, the mean ε₂, smoothed by 0.1 eV, has peaks of 0.74 at 9.0 eV, 1.2 at 10.2 eV and 1.0 at 11.3 eV.", "The remaining notes are on the crystal's structure and ground state.", "The magnetic order is undecided, since the lowest states are too close to rank with confidence."]}, "run_times": {"this_property": ["HSE06 single point (9 atoms, 4×4×4 k-mesh, spin-polarised): 18 s on 16 vCPUs (AMD EPYC).", "r²SCAN+U single point with independent-particle optics (9 atoms, 8×8×8 k-mesh, 72 bands, k·p interpolation between the k-points, spin-polarised): 53 s on 16 vCPUs (AMD EPYC).", "r²SCAN+U single point with independent-particle optics (9 atoms, 8×8×8 k-mesh, 1 k-point for the optics, 21 empty bands, spin-polarised): 29 s on 16 vCPUs (AMD EPYC).", "Together these used 27 vCPU-minutes."]}}